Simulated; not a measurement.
{"material": "P-62m TaN(10-11) on Fm-3m CoSi₂(110)", "family": "joints between two conductors", "design": {"substrate": "CoSi2", "film": "TaN", "fit": 1}, "method": "One abrupt interface between two stoichiometric slabs in vacuum, at 0 K, with the film strained to the substrate. Indices are on the axes of each space group's standard setting. Each crystal was relaxed beforehand in r²SCAN+rVV10 in VASP. The learned potential PET-MAD ranked its faces and endings, and with D3 chose the arrangement, and but for magnetic metals and some other magnets set the film's thinning and inner displacements and each slab's far face, which DFT holds as they are. r²SCAN+rVV10 in our DFT code (PAW, 480 eV, dipole correction) relaxed up to 6 Å on each side of the interface, and the same atoms of each slab alone, for up to three pairs of endings. The values are those of the pair with the highest work of separation less the cost of its two cuts, which is the potential's less what the bare slabs gain in DFT.", "check_against_measurements": {"summary": "The works were compared with published values for 30 pairs. The 6 pairs of solid elements, whose values rest on estimated surface energies, were 0.27 J/m² off (root mean square), but the 24 of a metal on a carbide, nitride or boride, mostly measured as liquid drops and then raised by 28% (the median by which the solid metals' calculated surface energies exceed their liquids' measured surface tensions), were 1.3 J/m² too high on average, and their differences hardly beat predicting none (1.15 against 1.26 J/m²). The work functions of 41 faces, nearly all of elements, were 0.31 eV off, and 0.11 eV too low on average. Works between other compounds, and the distance, are unchecked. About a fifth of the library was added after this comparison: most of its magnets, ordered alloys and semimetals, every crystal of over 24 atoms, and those with Pr, Nd or a noble gas.", "properties": {"work of separation": {"bar": "missed, with an error in a change of 1.18 J/m², against a bar of 0.45 and 1.44 for predicting no change", "least_change_taken_as_resolved": "1.45 J/m²"}, "contact potential": {"bar": "missed, with an error in a change of 0.41 eV, against a bar of 0.30 and 0.82 for predicting no change", "least_change_taken_as_resolved": "0.45 eV"}}}, "warnings": ["Nothing tests how far the two crystals would react in time, or whether this interface could be grown. Other faces, endings or oxygen contents can give very different values."], "substrate": {"formula": "CoSi2", "space_group": "Fm-3m", "lattice_lengths_A": [5.308, 5.308, 5.308], "face": "(110)", "cells_in_the_ending": 1, "outer_planes_before_relaxing": "CoSi₂, CoSi₂ at 1.9 Å", "on_the_relaxed_bare_face": "each element's outermost atom lies at a depth of 0.0 Å for Co and 0.1 Å for Si", "bare_work_function_eV": 5.01}, "film": {"formula": "TaN", "space_group": "P-62m", "lattice_lengths_A": [5.193, 5.193, 2.905], "face": "(10-11)", "cells_in_the_ending": 1, "outer_planes_before_relaxing": "N, Ta at 0.6 Å, TaN at 1.0 Å, Ta at 1.4 Å", "on_the_relaxed_bare_face": "each element's outermost atom lies at a depth of 0.0 Å for N and 0.6 Å for Ta", "note": "The lattice lengths are the unstrained crystal's, and the bare levels the strained film's.", "bare_work_function_eV": 4.13}, "fit": "3 cells of TaN(10-11) on 4 of CoSi₂(110), with [01-1-1] along [1-1-1], in 79.7 Å² and 174 atoms; the film is strained by −0.9% and −3.6% in the plane and +1.7% along its normal", "values": {"work_of_separation_J_per_m2": 3.11, "shortest_distance_across_A": 1.76, "contact_potential_eV": -0.88}, "standard_errors": {}, "definitions": {"work_of_separation_J_per_m2": "The energy to part the interface into two relaxed slabs, with the film still strained.", "shortest_distance_across_A": "The shortest distance between an atom of the substrate and one of the film.", "contact_potential_eV": "The film's work function less the substrate's, on the bare faces that join."}, "search": ["the learned potential PET-MAD, with D3's dispersion, relaxed 32 placings, and has a work of separation of 3.15 J/m² for this one", "CoSi₂ ends, before relaxing and in one cell of its face, in CoSi₂, CoSi₂ at 1.9 Å", "TaN ends, before relaxing and in one cell of its face, in N, Ta at 0.6 Å, TaN at 1.0 Å, Ta at 1.4 Å"], "other_endings": [], "bonding": "shortest distance across 1.76 Å (N–Si, the film's atom first); contacts within 1.17 times their covalent radii and 0.7 Å of both atoms' shortest: N–Si 3.8 per nm² at 1.76–1.90 Å, N–Co 2.5 per nm² at 2.02–2.21 Å, Ta–Co 7.5 per nm² at 2.38–3.01 Å, Ta–Si 11.3 per nm² at 2.56–3.19 Å", "structure": {"cell_A": [[7.507, 5.308, 0.0], [-7.507, 5.308, 0.0], [0.0, 0.0, 38.4]], "symbols": "Co Si Si Co Si Si Co Si Si Co Si Si Co Si Si Co Si Si Co Si Si Co Si Si Co Si Si Co Si Si Co Si Si Co Si Si Co Si Si Co Si Si Co Si Si Co Si Si Co Si Si Co Si Si Co Si Si Co Si Si Co Si Si Co Si Si Co Si Si Co Si Si Co Si Si Co Si Si Co Si Si Co Si Si N Ta Ta N Ta N N Ta Ta N Ta N N Ta Ta N Ta N N Ta Ta N Ta N N Ta Ta N Ta N N Ta Ta N Ta N N Ta Ta N Ta N N Ta Ta N Ta N N Ta Ta N Ta N N Ta Ta N Ta N N Ta Ta N Ta N N Ta Ta N Ta N N Ta Ta N Ta N N Ta Ta N Ta N N Ta Ta N Ta N", "substrate_atoms": 84, "positions_from_the_learned_potential_A": [[-3.76, 5.31, 6.94], [-1.88, 6.59, 7.01], [5.63, 4.03, 7.01], [-1.88, 7.96, 8.81], [3.75, 3.99, 8.79], [-3.75, 6.63, 8.79], [-3.76, 5.31, 10.65], [-1.88, 6.63, 10.69], [5.63, 3.99, 10.69], [-1.88, 7.96, 12.54], [3.75, 3.98, 12.54], [-3.75, 6.63, 12.54], [-3.76, 5.31, 14.38], [-1.88, 6.64, 14.41], [-1.87, 9.27, 14.42], [-1.86, 7.95, 16.38], [3.78, 4.01, 16.29], [-3.74, 6.64, 16.22], [-3.75, 5.19, 17.93], [-1.88, 6.5, 18.12], [5.65, 4.09, 18.05], [7.5, 5.31, 6.94], [-5.63, 6.59, 7.01], [1.87, 4.03, 7.01], [1.88, 2.66, 8.81], [-0.0, 3.99, 8.79], [0.0, 1.32, 8.79], [7.5, 5.31, 10.65], [1.88, 1.33, 10.69], [1.88, 3.99, 10.69], [1.88, 2.65, 12.54], [-0.0, 3.98, 12.54], [0.0, 1.33, 12.54], [0.0, 10.61, 14.41], [-5.63, 6.64, 14.39], [1.88, 4.0, 14.38], [1.9, 2.7, 16.26], [-0.01, 3.97, 16.28], [0.04, 1.35, 16.25], [0.12, 0.09, 18.14], [-5.51, 6.6, 18.05], [1.96, 3.88, 18.1], [-0.0, 5.31, 6.94], [1.87, 6.59, 7.01], [-5.63, 4.03, 7.01], [1.88, 7.96, 8.81], [-0.0, 9.3, 8.79], [0.0, 6.63, 8.79], [-0.0, 5.31, 10.65], [1.88, 6.63, 10.69], [-5.63, 3.99, 10.69], [1.88, 7.96, 12.54], [-0.0, 9.29, 12.54], [0.0, 6.63, 12.54], [-0.02, 5.3, 14.43], [1.87, 6.61, 14.37], [1.87, 9.28, 14.39], [1.82, 7.91, 16.29], [-0.01, 9.31, 16.25], [-0.05, 6.56, 16.31], [-0.01, 5.19, 18.29], [1.84, 6.58, 17.97], [1.86, 9.3, 18.03], [3.75, 5.31, 6.94], [5.63, 6.59, 7.01], [-1.88, 4.03, 7.01], [-1.88, 2.66, 8.81], [-3.75, 3.99, 8.79], [3.75, 6.63, 8.79], [3.75, 5.31, 10.65], [5.63, 6.63, 10.69], [-1.88, 3.99, 10.69], [-1.88, 2.65, 12.54], [-3.75, 3.98, 12.54], [3.75, 6.63, 12.54], [3.77, 5.31, 14.43], [5.64, 6.62, 14.38], [-1.88, 3.98, 14.39], [-1.87, 2.62, 16.26], [-3.77, 3.89, 16.13], [3.75, 6.6, 16.27], [3.68, 5.35, 18.3], [5.57, 6.64, 18.06], [-1.88, 3.94, 18.16], [-1.79, 1.46, 31.46], [6.64, 5.14, 30.83], [1.61, 8.27, 30.55], [-3.91, 3.11, 30.63], [-5.88, 6.42, 30.14], [0.7, 9.82, 29.55], [5.69, 5.33, 29.03], [-0.85, 8.84, 28.47], [-0.87, 1.54, 28.08], [1.13, 1.52, 28.06], [-5.86, 4.8, 27.65], [0.69, 8.31, 27.08], [-4.32, 3.81, 26.56], [1.66, 2.0, 26.0], [6.63, 5.28, 25.58], [-6.4, 5.28, 25.58], [1.65, 8.58, 25.16], [-1.82, 1.46, 24.62], [3.2, 7.59, 24.07], [-5.86, 5.77, 23.51], [-0.87, 9.05, 23.12], [1.12, 9.06, 23.1], [-0.85, 1.72, 22.73], [5.68, 5.22, 22.18], [0.72, 0.77, 21.58], [-5.87, 4.21, 21.01], [4.18, 7.58, 20.31], [-1.37, 2.18, 20.77], [6.63, 5.51, 20.3], [-4.47, 3.87, 19.41], [-4.29, 6.77, 31.46], [-3.37, 5.14, 30.83], [-0.89, 2.96, 30.55], [1.1, 3.11, 30.63], [-0.87, 6.42, 30.14], [-1.8, 4.51, 29.55], [-4.32, 5.33, 29.03], [-3.36, 3.53, 28.47], [-3.37, 6.85, 28.08], [-1.37, 6.82, 28.06], [-0.85, 4.8, 27.65], [-1.82, 3.0, 27.08], [0.68, 3.81, 26.56], [-0.84, 7.31, 26.0], [-3.38, 5.28, 25.58], [-1.4, 5.28, 25.58], [-0.85, 3.27, 25.17], [-4.32, 6.77, 24.62], [0.7, 2.28, 24.09], [-0.84, 5.76, 23.49], [-3.37, 3.76, 23.08], [-1.38, 3.75, 23.08], [-3.36, 7.02, 22.71], [-4.33, 5.23, 22.14], [-1.78, 6.03, 21.59], [-0.83, 4.17, 20.94], [1.65, 2.23, 20.49], [-3.91, 7.5, 20.73], [-3.36, 5.53, 20.26], [0.75, 3.85, 19.55], [0.72, 6.77, 31.46], [1.63, 5.14, 30.83], [4.11, 2.96, 30.55], [-1.41, 8.42, 30.63], [4.13, 6.42, 30.14], [3.2, 4.51, 29.55], [0.69, 5.33, 29.03], [1.65, 3.53, 28.47], [1.64, 6.85, 28.08], [3.63, 6.82, 28.06], [4.15, 4.8, 27.65], [3.19, 3.0, 27.08], [-1.82, 9.11, 26.56], [4.16, 7.31, 26.0], [1.62, 5.28, 25.58], [3.61, 5.28, 25.58], [4.15, 3.27, 25.17], [0.69, 6.77, 24.6], [-1.81, 7.57, 24.08], [4.15, 5.77, 23.52], [1.62, 3.77, 23.1], [3.6, 3.75, 23.11], [1.66, 7.05, 22.68], [0.69, 5.24, 22.11], [3.29, 6.16, 21.56], [4.15, 4.18, 21.05], [-0.85, 7.47, 20.52], [1.11, 7.54, 20.69], [1.73, 5.55, 20.28], [-1.83, 9.03, 19.75]], "relaxed_positions_A": [[-3.76, 5.31, 6.94], [-1.88, 6.59, 7.01], [5.63, 4.03, 7.01], [-1.88, 7.96, 8.81], [3.75, 3.99, 8.79], [-3.75, 6.63, 8.79], [-3.76, 5.31, 10.65], [-1.88, 6.63, 10.69], [5.63, 3.99, 10.69], [-1.88, 7.96, 12.54], [3.75, 3.98, 12.54], [-3.75, 6.63, 12.54], [-3.75, 5.31, 14.4], [-1.88, 6.66, 14.44], [-1.87, 9.27, 14.44], [-1.88, 7.98, 16.41], [3.76, 4.04, 16.34], [-3.74, 6.64, 16.25], [-3.75, 5.19, 17.95], [-1.9, 6.53, 18.17], [5.63, 4.1, 18.09], [7.5, 5.31, 6.94], [-5.63, 6.59, 7.01], [1.87, 4.03, 7.01], [1.88, 2.66, 8.81], [-0.0, 3.99, 8.79], [0.0, 1.32, 8.79], [7.5, 5.31, 10.65], [1.88, 1.33, 10.69], [1.88, 3.99, 10.69], [1.88, 2.65, 12.54], [0.0, 3.98, 12.54], [0.0, 1.33, 12.54], [0.0, 10.62, 14.41], [-5.62, 6.65, 14.42], [1.87, 3.98, 14.41], [1.91, 2.71, 16.32], [0.0, 3.98, 16.32], [0.05, 1.34, 16.28], [0.11, 0.08, 18.17], [-5.5, 6.6, 18.13], [1.98, 3.8, 18.24], [-0.0, 5.31, 6.94], [1.87, 6.59, 7.01], [-5.63, 4.03, 7.01], [1.88, 7.96, 8.81], [-0.0, 9.3, 8.79], [0.0, 6.63, 8.79], [-0.0, 5.31, 10.65], [1.88, 6.63, 10.69], [-5.63, 3.99, 10.69], [1.88, 7.96, 12.54], [0.0, 9.29, 12.54], [0.0, 6.63, 12.54], [-0.01, 5.32, 14.45], [1.87, 6.63, 14.4], [1.86, 9.26, 14.42], [1.83, 7.9, 16.34], [-0.0, 9.32, 16.29], [-0.07, 6.56, 16.35], [-0.03, 5.18, 18.36], [1.81, 6.56, 18.01], [1.85, 9.29, 18.11], [3.75, 5.31, 6.94], [5.63, 6.59, 7.01], [-1.88, 4.03, 7.01], [-1.88, 2.66, 8.81], [-3.75, 3.99, 8.79], [3.75, 6.63, 8.79], [3.75, 5.31, 10.65], [5.63, 6.63, 10.69], [-1.88, 3.99, 10.69], [-1.88, 2.65, 12.54], [-3.75, 3.98, 12.54], [3.75, 6.63, 12.54], [3.76, 5.31, 14.44], [5.64, 6.62, 14.39], [-1.87, 3.97, 14.41], [-1.85, 2.62, 16.26], [-3.76, 3.89, 16.17], [3.76, 6.59, 16.33], [3.67, 5.4, 18.43], [5.57, 6.69, 18.11], [-1.9, 3.92, 18.16], [-1.77, 1.46, 31.52], [6.65, 5.14, 30.89], [1.62, 8.28, 30.61], [-3.9, 3.11, 30.69], [-5.86, 6.43, 30.2], [0.71, 9.82, 29.61], [5.7, 5.34, 29.09], [-0.84, 8.84, 28.53], [-0.86, 1.54, 28.14], [1.14, 1.52, 28.12], [-5.85, 4.81, 27.71], [0.7, 8.31, 27.14], [-4.31, 3.81, 26.62], [1.67, 2.0, 26.05], [6.64, 5.29, 25.64], [-6.39, 5.29, 25.64], [1.66, 8.58, 25.23], [-1.83, 1.46, 24.68], [3.2, 7.59, 24.13], [-5.86, 5.76, 23.57], [-0.86, 9.04, 23.17], [1.14, 9.05, 23.17], [-0.86, 1.72, 22.77], [5.67, 5.21, 22.22], [0.7, 0.75, 21.66], [-5.88, 4.2, 21.08], [4.16, 7.57, 20.47], [-1.37, 2.17, 20.81], [6.65, 5.5, 20.34], [-4.47, 3.84, 19.54], [-4.28, 6.77, 31.52], [-3.36, 5.14, 30.89], [-0.88, 2.97, 30.61], [1.11, 3.11, 30.69], [-0.86, 6.43, 30.2], [-1.79, 4.51, 29.61], [-4.3, 5.34, 29.09], [-3.35, 3.54, 28.53], [-3.36, 6.85, 28.14], [-1.36, 6.83, 28.12], [-0.84, 4.81, 27.71], [-1.8, 3.0, 27.14], [0.7, 3.81, 26.62], [-0.83, 7.31, 26.05], [-3.37, 5.29, 25.64], [-1.38, 5.29, 25.64], [-0.84, 3.27, 25.23], [-4.33, 6.76, 24.67], [0.69, 2.27, 24.14], [-0.84, 5.75, 23.56], [-3.37, 3.76, 23.13], [-1.37, 3.74, 23.16], [-3.36, 7.02, 22.76], [-4.35, 5.23, 22.19], [-1.79, 6.01, 21.65], [-0.83, 4.15, 21.05], [1.67, 2.21, 20.58], [-3.87, 7.5, 20.8], [-3.35, 5.53, 20.29], [0.71, 3.83, 19.65], [0.73, 6.77, 31.52], [1.65, 5.14, 30.89], [4.13, 2.97, 30.61], [-1.39, 8.42, 30.69], [4.14, 6.43, 30.2], [3.21, 4.51, 29.61], [0.7, 5.34, 29.09], [1.66, 3.54, 28.53], [1.65, 6.85, 28.14], [3.64, 6.83, 28.12], [4.16, 4.81, 27.71], [3.2, 3.0, 27.14], [-1.81, 9.12, 26.62], [4.17, 7.31, 26.05], [1.63, 5.29, 25.64], [3.62, 5.29, 25.64], [4.16, 3.27, 25.23], [0.68, 6.77, 24.66], [-1.82, 7.56, 24.15], [4.15, 5.77, 23.58], [1.64, 3.75, 23.16], [3.64, 3.74, 23.18], [1.67, 7.04, 22.75], [0.68, 5.22, 22.19], [3.27, 6.11, 21.66], [4.15, 4.17, 21.1], [-0.83, 7.48, 20.65], [1.14, 7.52, 20.78], [1.72, 5.52, 20.35], [-1.85, 9.01, 19.81]], "largest_force_eV_per_A": 0.076}, "run_times": ["structure search with the learned potential PET-MAD and D3 (174 atoms): 213 s on 16 vCPUs (Intel Xeon).", "r²SCAN+rVV10 relaxation of a slab in our DFT code, 3 runs (84 to 174 atoms): 46 to 451 s each on 16 vCPUs (AMD EPYC, Intel Xeon).", "r²SCAN+rVV10 single point of a slab in our DFT code, 3 runs (84 to 174 atoms): 32 to 399 s each on 16 vCPUs (AMD EPYC, Intel Xeon)."]}